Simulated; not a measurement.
{"formula": "C18H12N4", "space_group": "P-1", "property": "electric field gradients and quadrupole couplings", "method": {"name": "r²SCAN+rVV10", "program": "dft", "known_error": "In our tests on 74 crystals, 83 quadrupole couplings of various elements lay typically 10% from the measured ones, and within 25% four times in five, though small ones can be far off."}, "notes": ["The gradients are for atoms at rest. Vzz is the tensor's principal value of largest size. A coupling is the size of eQVzz/h, for the isotope's tabulated quadrupole moment Q (Stone, IAEA, INDC(NDS)-0833, 2021). A site's number counts its element's sites in the structure's order.", "Our tests had no ²H, and no ¹⁴N in a molecule. Where water or a CH₃, NH₃ or NH₄ group turns, a measured coupling is an average, and can be far smaller."], "caution": "The crystal's structure or ground state is in some doubt; see the notes after the results.", "values": {"sites": {"C1": {"Vzz_1e21_V_per_m2": -3.56, "asymmetry": 0.02}, "C2": {"Vzz_1e21_V_per_m2": -1.87, "asymmetry": 0.24}, "C3": {"Vzz_1e21_V_per_m2": 3.59, "asymmetry": 0.05}, "C4": {"Vzz_1e21_V_per_m2": 3.08, "asymmetry": 0.04}, "C5": {"Vzz_1e21_V_per_m2": 3.06, "asymmetry": 0.1}, "C6": {"Vzz_1e21_V_per_m2": 3.9, "asymmetry": 0.3}, "C7": {"Vzz_1e21_V_per_m2": 3.34, "asymmetry": 0.2}, "C8": {"Vzz_1e21_V_per_m2": 3.17, "asymmetry": 0.14}, "C9": {"Vzz_1e21_V_per_m2": 2.55, "asymmetry": 0.33}, "H1": {"Vzz_1e21_V_per_m2": 2.89, "asymmetry": 0.06, "isotope": "2H", "quadrupole_coupling_size_MHz": 0.2, "highest_NQR_line_MHz": 0.153}, "H2": {"Vzz_1e21_V_per_m2": 2.85, "asymmetry": 0.07, "isotope": "2H", "quadrupole_coupling_size_MHz": 0.197, "highest_NQR_line_MHz": 0.151}, "H3": {"Vzz_1e21_V_per_m2": 2.86, "asymmetry": 0.06, "isotope": "2H", "quadrupole_coupling_size_MHz": 0.197, "highest_NQR_line_MHz": 0.151}, "H4": {"Vzz_1e21_V_per_m2": 2.58, "asymmetry": 0.09, "isotope": "2H", "quadrupole_coupling_size_MHz": 0.178, "highest_NQR_line_MHz": 0.138}, "H5": {"Vzz_1e21_V_per_m2": 2.86, "asymmetry": 0.07, "isotope": "2H", "quadrupole_coupling_size_MHz": 0.197, "highest_NQR_line_MHz": 0.151}, "H6": {"Vzz_1e21_V_per_m2": 2.86, "asymmetry": 0.04, "isotope": "2H", "quadrupole_coupling_size_MHz": 0.198, "highest_NQR_line_MHz": 0.15}, "N1": {"Vzz_1e21_V_per_m2": -8.37, "asymmetry": 0.06, "Vzz_axis": "towards a neighbouring C", "isotope": "14N", "quadrupole_coupling_size_MHz": 4.14, "highest_NQR_line_MHz": 3.17}, "N2": {"Vzz_1e21_V_per_m2": -9.09, "asymmetry": 0.04, "Vzz_axis": "at 51° to its shortest bond (to C)", "isotope": "14N", "quadrupole_coupling_size_MHz": 4.49, "highest_NQR_line_MHz": 3.41}}}, "structure": {"cell": {"a": 6.332, "b": 7.511, "c": 8.005, "alpha": 104.23, "beta": 92.85, "gamma": 104.63}, "sites": [["C", "2i", 0.0171, 0.2025, 0.4027], ["C", "2i", 0.0511, 0.9285, 0.495], ["C", "2i", 0.1911, 0.311, 0.9309], ["C", "2i", 0.2711, 0.4343, 0.8304], ["C", "2i", 0.2769, 0.157, 0.9307], ["C", "2i", 0.3054, 0.776, 0.3809], ["C", "2i", 0.4377, 0.4045, 0.7304], ["C", "2i", 0.4419, 0.1255, 0.8298], ["C", "2i", 0.4755, 0.7502, 0.2717], ["H", "2i", 0.0627, 0.3342, 1.0112], ["H", "2i", 0.2034, 0.5528, 0.8291], ["H", "2i", 0.2125, 0.0618, 1.0097], ["H", "2i", 0.2563, 0.6706, 0.4549], ["H", "2i", 0.505, 0.502, 0.6542], ["H", "2i", 0.4925, 0.9954, 0.1743], ["N", "2i", 0.0567, 0.316, 0.3254], ["N", "2i", 0.2134, 0.913, 0.39]], "relaxed_in": "r²SCAN+rVV10", "starting_structure": "a measured one from the Crystallography Open Database"}, "ground_state": {"method": "r²SCAN+rVV10", "program": "dft", "energy_above_hull_meV_per_atom": 289, "magnetic_order": "none"}, "notes_on_the_results": {"notes": ["By Löwdin's projections, N1's p orbital along the axis of Vzz holds 1.49 electrons, and the two across it 1.10 each on average; N2's p orbital along the axis of Vzz holds 1.59 electrons, and the two across it 1.15 each on average. These counts move charge from anions to cations, so they compare only between sites with like neighbours, and to about 0.03 electron. In our tests such counts followed large changes of a gradient, but not always those of about 10%.", "The remaining notes are on the crystal's structure and ground state.", "Its volume ends 7% smaller than in the measured structure from which it began. The calculation leaves out thermal and zero-point expansion.", "In our tests on crystals of molecules, so narrow a gap in r²SCAN+rVV10 was typically 25 to 40% narrower than HSE06's, which may itself be too narrow."]}, "run_times": {"this_property": ["r²SCAN+rVV10 single point with electric field gradients (34 atoms, 120 k-points): 14 s on 16 vCPUs (AMD EPYC).", "r²SCAN+rVV10 single point (34 atoms, 120 k-points): 19 s on 16 vCPUs (AMD EPYC).", "Together these used 8.8 vCPU-minutes."]}}